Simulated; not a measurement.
{"formula": "Ba2HfSe2S2", "space_group": "I4/mmm", "property": "point defect", "of": {"defect": "La on Ba's site"}, "method": {"name": "HSE06 supercell at one k-point, with the atoms held where r²SCAN+rVV10 left them after a search in PBEsol, and corrected for its size", "program": "VASP 6.6.1, with our DFT code for the band gap and the permittivities, and pydefect 0.10.1 for the correction"}, "notes": ["Charges from +1 to −1 were calculated, in a supercell of 56 atoms whose images lie 9.9 Å apart. There, at one mean-value k-point, away from Γ, VASP relaxed ten defect structures with PBEsol, and then, with r²SCAN+rVV10, the best at each charge that the defect held. A relaxation stops, often at its first step in the second functional, once it is predicted to gain under 4 meV more in the first or 8 meV in the second, and that gain is counted. One that runs out of steps may have up to 50 meV left. The size correction (after Kumagai and Oba) uses a static permittivity of 17 to 30 by axis.", "Where La has a partly filled d or f shell, its levels are less sure, since its structures and spins come from semilocal functionals, and a hybrid too can misplace such a shell.", "Only the nearest neighbours are listed, so longer bonds may be left out.", "A shallow level's depth isn't the hybrid's own, since the model takes its mass and permittivity from the study in r²SCAN.", "The remaining notes are on the crystal's structure and ground state.", "With spin–orbit coupling a gap in r²SCAN+rVV10 is usually too narrow, so it needn't be nearer the real one than the gap without."], "caution": "The crystal's structure or ground state is in some doubt; see the notes after the results.", "structure": {"cell": {"a": 4.939, "c": 16.352}, "sites": [["Ba", "4e", 0, 0, 0.3611], ["Hf", "2a", 0, 0, 0], ["Se", "4e", 0, 0, 0.1644], ["S", "4c", 0, 0.5, 0]], "relaxed_in": "r²SCAN+rVV10", "starting_structure": "a calculated one from the Alexandria database"}, "values": {"host_band_gap_eV": 1.41, "stable_charges": [1, 0], "transition_levels": [{"charges": "+1/0", "above_valence_band_eV": 1.41, "below_conduction_band_eV": 0.0, "kind": "shallow donor"}]}, "ground_state": {"method": "r²SCAN+rVV10", "program": "our DFT code", "energy_above_hull_meV_per_atom": 0, "magnetic_order": "none"}, "notes_on_the_results": {"notes": ["VASP then ran HSE06 on two of the defect's structures and on the perfect cell, with the atoms held. Those are the states that were stable in r²SCAN or might become so, with any other spin that lay lowest in PBEsol but that neither of the two could hold, and the hybrid hasn't tested any other charge. The valence-band top is the perfect cell's highest level, moved by r²SCAN's step from its k-point to the true top, and the gap of 1.4 eV is HSE06's by our DFT code. These values leave out spin–orbit coupling, which narrows the ground state's gap by 0.11 eV.", "As the Fermi level rises through the gap, the defect's charge goes from +1 to 0. (+1/0) is shallow: no deeper state of its electron was found, and a hydrogen-like model with a calculated band mass of 0.28 free-electron masses binds it by under 0.01 eV. No negative state was found to be stable in the gap.", "Counting from the valence-band top, the study from r²SCAN+rVV10's energies, in the same gap, has (+1/0) shallow, under 0.01 eV from the conduction-band bottom by a hydrogen-like model.", "At a charge of +1, it has 5 Se at 3.15 to 3.30 Å and 4 S at 3.28 Å, where Ba had 5 Se at 3.22 to 3.52 Å and 4 S at 3.36 Å.", "The remaining notes are on the crystal's structure and ground state.", "At its size, the gap in r²SCAN+rVV10 is typically 20 to 40% too narrow, by our tests, and can be under half the real one."], "on_the_method": {"known_error": "Twenty donors' levels were 0.13 eV from measured ones on average, but the eight deeper than 0.1 eV were 0.3 off and the worst 1.2."}}, "run_times": {"this_property": ["Our DFT code, r²SCAN single point, 2 runs (7 atoms): 9 s (75 k-points) and 11 s (243 k-points) on 4 vCPUs (AMD EPYC).", "Our DFT code, r²SCAN single point with band energies, 2 runs (7 atoms, 147 k-points): 10 s (bands at 7 k-points) and 16 s (bands at 65 k-points) on 4 vCPUs (AMD EPYC).", "Our DFT code, HSE06 single point with band energies (7 atoms, 72 k-points, bands at 1 k-point): 33 s on 16 vCPUs (AMD EPYC).", "Our DFT code, r²SCAN single point with band energies (7 atoms, 147 k-points, bands at 4 k-points): 15 s on 4 vCPUs (Intel Xeon).", "Our DFT code, r²SCAN DFPT Γ-point phonons, permittivity and Born charges with their ground state (7 atoms, 147 k-points, further k-points of its own for the field's response): 24 s on 16 vCPUs (AMD EPYC).", "pydefect, finite-size charge corrections, 12 runs: 2 to 3 s each on 4 vCPUs, summing to 27 s.", "Its runs, timed or not, include those on the perfect crystal, and the semilocal search for the defect's structures."]}}